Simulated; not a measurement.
{"formula": "CaPd3O4", "space_group": "Pm-3n", "property": "plasma frequency and Fermi velocity", "method": {"name": "r²SCAN", "program": "The DFT code and BoltzTraP2 26.3.1", "known_error": "In our tests on 28 metals, its plasma frequencies missed the measured ones by 13% in the median and were mostly too high, most of all in the magnets Fe and FeSn, at 1.7 and 2.6 times the measured."}, "notes": ["BoltzTraP2 interpolated the bands from 140 irreducible k-points. The sums over the Fermi surface are at 300 K, without spin–orbit coupling. The plasma frequency is Drude's, unscreened. All electrons are taken to have one mean free path λ, which isn't calculated. Correlations that make electrons heavier are left out."], "caution": "Some of these results are doubtful; see the notes after them.", "values": {"plasma_frequency_eV": 1.03, "rms_fermi_velocity_1e5_m_per_s": 1.91, "resistivity_times_mean_free_path_1e-16_ohm_m2": 103}, "structure": {"cell": {"a": 5.762}, "sites": [["Ca", "2a", 0, 0, 0], ["Pd", "6c", 0.25, 0, 0.5], ["O", "8e", 0.25, 0.25, 0.25]], "relaxed_in": "r²SCAN", "starting_structure": "a measured one from the Crystallography Open Database"}, "ground_state": {"method": "r²SCAN", "program": "dft", "energy_above_hull_meV_per_atom": 0, "magnetic_order": "none"}, "notes_on_the_results": {"notes": ["In this method it has few carriers, whose number rests on a slight overlap of the bands, so these figures are only rough.", "The remaining notes are on the crystal's structure and ground state.", "The ground state's bands, in r²SCAN, touch or overlap only slightly, and that functional can close a real gap."]}, "run_times": {"this_property": ["r²SCAN single point with band energies, 3 runs (16 atoms, 256 k-points): from 14 s (bands at 28 k-points) to 18 s (bands at 55 k-points) on 4 vCPUs (AMD EPYC), summing to 47 s.", "r²SCAN single point with band energies, 4 runs (16 atoms, 256 k-points): from 12 s (bands at 140 k-points) to 24 s (bands at 320 k-points) on 16 vCPUs, summing to 65 s.", "BoltzTraP2, band interpolation and Boltzmann transport, 3 runs (16 atoms): from 2 s (3 bands, 28 irreducible k-points) to 3 s (4 bands, 140 irreducible k-points) on 4 vCPUs (Intel Xeon), summing to 7 s.", "Together these used 21 vCPU-minutes."]}}